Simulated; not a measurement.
{"formula": "Mn3Co3Ga2", "space_group": "Pmmm", "property": "magnetic ground state among collinear orders", "method": {"name": "r²SCAN", "program": "dft", "known_error": "On metals of V to Ni other than oxides and halides in our tests, it told rightly whether a magnet has a net moment or is an antiferromagnet in 82 of 96, made strong magnets' net moments 14% too large on average, and gave moments to 13 of 22 that have no magnetic order. Its competing phases and elements may have used any of our builds. Put on one zero, their energies agreed within 0.13 meV per atom in nine of ten, but about one magnetic run in fifty ended in another state."}, "notes": ["The moments are spins alone, and a site's is that within a sphere whose radius is about 0.4 of its atom's shortest bond.", "A label such as Mn1 counts that element's sites, in the structure's order.", "Moments that are too large can reverse the polarisation's sign, as they do in iron.", "r²SCAN puts the magnetic metals Cr, Fe and Co too low in energy beside many of their compounds, so one that has been made can seem unstable, most of all where that element is among its competing phases.", "In our tests r²SCAN made most magnetic metals' net moments too large, a few by over half. A weak moment can be several times too large, and even a large one may not be real.", "r²SCAN's large moments on Mn made several metals' volumes over 5% too large in our tests."], "caution": "Some of these results are doubtful; see the notes after them.", "structure": {"cell": {"a": 3.832, "b": 3.508, "c": 7.598}, "sites": [["Mn", "1a", 0, 0, 0], ["Mn", "2s", 0.5, 0, 0.2618], ["Co", "1c", 0, 0, 0.5], ["Co", "1f", 0.5, 0.5, 0], ["Co", "1h", 0.5, 0.5, 0.5], ["Ga", "2r", 0, 0.5, 0.2572]], "relaxed_in": "r²SCAN", "starting_structure": "a calculated one from the Alexandria database"}, "values": {"magnetic_order": "ferromagnetic", "kind_of_order_is_decided_in_this_method": false, "net_moment_μB_per_formula_unit": 15.36, "magnetisation_T": 1.75, "site_moments_μB": {"Mn1": 3.58, "Mn2": 3.43, "Co1": 1.7, "Co2": 1.79, "Co3": 1.89, "Ga": -0.15}, "spin_polarisation_at_fermi_level_percent": -22, "list_of_orders": [{"order": "parallel spins", "energy_meV_per_magnetic_atom": 0}, {"order": "spins opposed in none of the Co3–Mn2 pairs at 2.52 Å, all of the Co2–Mn1 pairs at 2.59 Å, none of the Co1–Co3 pairs at 2.59 Å and none of the Co2–Mn2 pairs at 2.65 Å", "energy_meV_per_magnetic_atom": 76}, {"order": "spins opposed in none of the Co3–Mn2 pairs at 2.52 Å, none of the Co2–Mn1 pairs at 2.59 Å, none of the Co1–Co3 pairs at 2.59 Å and all of the Co2–Mn2 pairs at 2.65 Å", "energy_meV_per_magnetic_atom": 81}, {"order": "spins opposed in all of the Co3–Mn2 pairs at 2.52 Å, none of the Co2–Mn1 pairs at 2.59 Å, all of the Co1–Co3 pairs at 2.59 Å and none of the Co2–Mn2 pairs at 2.65 Å", "energy_meV_per_magnetic_atom": 105}]}, "ground_state": {"method": "r²SCAN", "program": "dft", "energy_above_hull_meV_per_atom": 41}, "notes_on_the_results": {"notes": ["By their coarse meshes of k-points, the list's energies can be several meV off.", "The polarisation is averaged over about 0.1 eV, and is negative since it favours the minority spin.", "The crystal's relaxation moved far from the starting structure.", "The magnetic order is undecided, since the lowest states are too close to rank with confidence. One of them has a net moment of 6.2 μB per formula unit, and the values are for another.", "This is the lowest state found from 46 collinear starts. The list's distances and energies, per Mn or Co atom, are from rougher runs with fewer k-points, on the structure relaxed from parallel spins. With the two compared states relaxed and with the full k-points, the best other state lies 2.1 meV per Mn or Co atom higher. That state (spins opposed in none of the Co3–Mn2 pairs at 2.52 Å, all of Co2–Mn1 at 2.59 Å, none of Co1–Co3 at 2.59 Å and none of Co2–Mn2 at 2.65 Å) ends in a cell of another shape, which differs from this one by a strain of up to 21%, so the difference isn't a coupling of the spins alone. The list leaves out further states, from +98 up.", "A start with parallel spins that is relaxed from the best other state's structure reaches no clearly lower form."]}}